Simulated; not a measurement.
{"formula": "CaFeNiAs2", "space_group": "I-4m2", "property": "band gap", "method": {"name": "HSE06, without phonons or spin–orbit coupling", "program": "dft", "known_error": "In our tests HSE06 closed several narrow gaps, of up to 0.3 eV, and an optical one of 0.75 eV. A zero can also be false where the real crystal has a lower symmetry."}, "notes": ["The run keeps the crystal's symmetry, so it could miss a gap that needs orbitals or charges to order.", "The remaining notes are on the crystal's structure and ground state.", "r²SCAN puts the magnetic metals Cr, Fe and Co too low in energy beside many of their compounds, so one that has been made can seem unstable, most of all where that element is among its competing phases.", "r²SCAN can give a metal moments that are too large, or that the real one lacks, and can choose the wrong order."], "structure": {"cell": {"a": 3.988, "c": 10.929}, "sites": [["Ca", "2a", 0, 0, 0], ["Fe", "2c", 0, 0.5, 0.25], ["Ni", "2d", 0, 0.5, 0.75], ["As", "4e", 0, 0, 0.3647]], "relaxed_in": "r²SCAN", "starting_structure": "a calculated one from the Open Quantum Materials Database"}, "values": {"band_gap_eV": 0.0}, "ground_state": {"method": "r²SCAN", "program": "dft", "energy_above_hull_meV_per_atom": 12, "band_gap_eV": 0.0, "magnetic_order": "antiferromagnetic"}, "run_times": {"this_property": ["HSE06 single point with band energies (10 atoms, 90 k-points, bands at 13 k-points, spin-polarised): 75 s on 16 vCPUs (AMD EPYC).", "HSE06 single point (10 atoms, 90 k-points, spin-polarised): 39 s on 16 vCPUs (AMD EPYC).", "Together these used 30 vCPU-minutes."]}}